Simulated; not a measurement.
{"formula": "Fe2TiGe", "space_group": "Fm-3m", "property": "phonon spectrum", "method": {"name": "harmonic phonons by finite displacements in r²SCAN", "program": "The DFT code for the forces and phonopy 4.13 for the interpolation, with our own scripts for the force constants and sums", "known_error": "In our tests of r²SCAN on insulators without moments, the highest optical frequency at Γ, without any longitudinal shift, was typically 1.3% from the measured one (91 crystals) and the entropy at 298 K 1.2% (62), with nine in ten within about 6 and 4%, but one soft polar mode was 30% too low."}, "notes": ["The force constants are from frozen waves at 6 distinct wavevectors, on a superlattice that is at least 11 Å across.", "The LO–TO splitting is from Born charges and ε∞ found by perturbation theory with r²SCAN.", "The optical frequencies at Γ are without the shift of the longitudinal modes.", "The sums over the modes are given whether or not the crystal survives to each temperature, and leave out anharmonicity and thermal expansion.", "An instability between the calculated wavevectors could be missed, as could a weak one to a uniform strain.", "The Debye temperature is that of a Debye spectrum with the same mean frequency, and can lie far from the usual one, which rests on the sound waves.", "The dispersion's lines are in the reciprocal axes of the conventional cell, and run from Γ up to the wave that doubles the primitive cell. A point with * is interpolated, which is least sure for the lowest branches, and can make a real mode imaginary. At ζ = 0 the longitudinal modes have their shift for that direction.", "The remaining notes are on the crystal's structure and ground state.", "r²SCAN puts the magnetic metals Cr, Fe and Co too low in energy beside many of their compounds, so one that has been made can seem unstable, most of all where that element is among its competing phases.", "In an intermetallic compound, boride, carbide or silicide of a transition metal, the gap in r²SCAN can be too wide as well as too narrow."], "values": {"has_imaginary_modes": false, "highest_frequency_cm-1": 390, "optical_frequencies_at_gamma_cm-1": [247, 247, 247, 291, 291, 291, 306, 306, 306], "highest_longitudinal_frequency_at_gamma_cm-1": 384, "frequencies_at_zone_boundary_cm-1": {"L": [179, 179, 196, 196, 232, 266, 283, 283, 298, 298, 305, 322], "X": [183, 186, 186, 223, 223, 235, 235, 255, 305, 323, 323, 363]}, "dispersion_cm-1": {"(ζ, 0, 0)": {"ζ = 0": [0, 0, 0, 247, 247, 255, 291, 291, 306, 306, 306, 384], "ζ = 1/4*": [62, 62, 102, 242, 242, 248, 288, 288, 301, 307, 307, 387], "ζ = 1/2": [120, 120, 187, 227, 227, 233, 276, 276, 287, 312, 312, 389], "ζ = 3/4*": [167, 167, 194, 216, 216, 256, 256, 266, 271, 320, 320, 379], "ζ = 1": [183, 186, 186, 223, 223, 235, 235, 255, 305, 323, 323, 363]}, "(ζ, ζ, 0)": {"ζ = 0": [0, 0, 0, 247, 247, 255, 291, 291, 306, 306, 306, 384], "ζ = 1/4*": [82, 86, 142, 238, 240, 246, 286, 294, 296, 303, 307, 378], "ζ = 1/2": [149, 155, 201, 235, 240, 260, 264, 266, 290, 304, 316, 345], "ζ = 3/4*": [183, 185, 192, 229, 235, 237, 250, 255, 308, 316, 318, 345], "ζ = 1": [183, 186, 186, 223, 223, 235, 235, 255, 305, 323, 323, 363]}, "(ζ, ζ, ζ)": {"ζ = 0": [0, 0, 0, 247, 247, 255, 291, 291, 306, 306, 306, 384], "ζ = 1/8*": [53, 53, 90, 245, 245, 249, 291, 291, 303, 303, 306, 381], "ζ = 1/4*": [101, 101, 168, 238, 238, 244, 288, 288, 301, 301, 301, 369], "ζ = 3/8*": [146, 146, 216, 220, 220, 264, 284, 284, 288, 299, 299, 347], "ζ = 1/2": [179, 179, 196, 196, 232, 266, 283, 283, 298, 298, 305, 322]}}, "density_of_states": {"bin_width_cm-1": 20, "percent_of_modes": [0, 0, 0, 0, 1, 1, 2, 3, 6, 10, 5, 12, 14, 11, 9, 15, 5, 3, 2, 1]}, "mean_frequency_cm-1": 251, "mean_frequency_by_element_cm-1": {"Fe": 257, "Ti": 280, "Ge": 212}, "debye_temperature_of_the_mean_frequency_K": 482, "widest_gap_cm-1": 0, "zero_point_energy_meV_per_atom": 46.7, "vibrational_free_energy_meV_per_atom": {"50 K": 47, "100 K": 46, "200 K": 36, "298 K": 17, "600 K": -82, "1000 K": -271}, "vibrational_entropy_J_per_K_mol_atoms": {"50 K": 0.5, "100 K": 4.2, "200 K": 14.4, "298 K": 22.6, "600 K": 38.9, "1000 K": 51.4}, "isochoric_heat_capacity_J_per_K_mol_atoms": {"50 K": 1.9, "100 K": 9.8, "200 K": 19.0, "298 K": 22.0, "600 K": 24.2, "1000 K": 24.7}, "isochoric_specific_heat_at_298_K_J_per_g_K": 0.379, "mean_on_site_force_constant_N_per_m": {"Fe": 226, "Ti": 233, "Ge": 205}, "rms_displacement_along_one_axis_at_298_K_Å": {"Fe": 0.054, "Ti": 0.054, "Ge": 0.056}, "rms_displacement_along_one_axis_at_0_K_Å": {"Fe": 0.036, "Ti": 0.037, "Ge": 0.035}}, "structure": {"cell": {"a": 5.735}, "sites": [["Fe", "8c", 0.25, 0.25, 0.25], ["Ti", "4a", 0, 0, 0], ["Ge", "4b", 0.5, 0.5, 0.5]], "relaxed_in": "r²SCAN", "starting_structure": "a calculated one from the Open Quantum Materials Database"}, "ground_state": {"method": "r²SCAN", "program": "dft", "energy_above_hull_meV_per_atom": 95, "magnetic_order": "none"}, "notes_on_the_results": {"notes": ["The zone's boundary is listed only where a wave doubles the cell. The softest mode there has 75% of its kinetic energy on Ge and 25% on Fe, and moves the atoms mostly across the wavevector. Ge moves furthest.", "The spectrum has no gap wider than 6 cm⁻¹."]}, "run_times": {"this_property": ["r²SCAN single point, 3 runs (4 atoms, 12×12×12 k-mesh): 7 to 56 s each on 4 vCPUs (Intel Xeon), summing to 1.7 min.", "r²SCAN single point, 9 runs: from 31 s (8 atoms, 864 k-points) to 2.0 min (16 atoms, 432 k-points) on 16 vCPUs, summing to 9.5 min.", "r²SCAN DFPT permittivity and Born charges with their ground state (4 atoms, 9×9×9 k-mesh, further k-points of its own for the field's response): 29 s on 4 vCPUs (Intel Xeon).", "phonopy, phonon spectrum and thermal properties from given force constants (4 atoms): 1 s on 4 vCPUs (AMD EPYC).", "phonopy, phonon density of states from given force constants (4 atoms): 1 s on 4 vCPUs (AMD EPYC).", "phonopy, phonon dispersion from given force constants (4 atoms): 1 s on 4 vCPUs (AMD EPYC).", "Together these used 2.7 vCPU-hours."]}}